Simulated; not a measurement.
{"step": "Al(CH3)Br2* → Al(CH3)Br* + Br*", "face": "γ-TiAl(110)", "about": "Part of a network of reactions for the thermal atomic layer deposition of TiAl on itself. The slab was cut from the crystal at rev-vdW-DF2's lattice (a = 2.808, c = 4.064 Å), and is 8.4 Å thick, with its lowest 57% of atoms held and Al outermost. Its indices are those of the usual four-atom cell, whose a is √2 times that one. In rev-vdW-DF2 it had the lowest surface energy, by only 1 to 3%, of 8 endings of 5 low-index faces that aren't polar, each in its smallest cell, at chemical potentials midway between those of the film's equilibria with its two neighbouring solids. In rev-vdW-DF2's tests of this slab with Cl, CO and an adatom, a finer k-mesh than the energies' moved an energy of adsorption by up to 0.02 eV (1.3%), a wider cell (where the site was the same) by 0.02 eV (1.4%), and more held layers by 0.09 eV (6.0%), where the percentages are of those energies' mean size. The film is taken to be this form of the crystal, though it may grow in another, or be amorphous. The clean slab has no moment in rev-vdW-DF2, but r²SCAN+rVV10 has a magnetic state that is 5 meV an atom lower, which isn't used.", "method": "Plane-wave PAW DFT in our DFT code. rev-vdW-DF2 made the structures and vibrations, from starts that learned potentials proposed, and r²SCAN+rVV10, optB88-vdW and RPBE are single points on those structures. optB88-vdW is close kin to rev-vdW-DF2, so their agreement shows little, and RPBE has no dispersion, so it binds large fragments too weakly. A star marks what is adsorbed. Each fragment is alone in its cell on a clean face, where a film that grows is crowded and rough. Energies are electronic, with no zero-point energy unless they say so. The slab is Al48Ti36, with its lowest 48 atoms held, in a cell of 1.37 nm² by 25 Å, with a dipole correction. Its k-mesh is 2×2 shifted for structures and 3×3 for energies, which are extrapolated from a Gaussian smearing of 0.2 eV. Each energy had a search for lower electronic states. rev-vdW-DF2's also tested for a magnet, and the other methods have spin only where it found one. Wavenumbers are with the slab held still, so by the reduced mass the stretch of a bond to one of its atoms is too low, by up to about half where that atom is much the lighter. Reactants and products are each at their lowest found, and apart, from runs that aren't among those timed here. Free molecules and solids were relaxed in rev-vdW-DF2 too, in cells and meshes of their own, and each method has one cutoff for them and the slab. Atoms count as bonded within 1.22 times the sum of their covalent radii plus 0.1 Å, and hollows of different stacking aren't told apart.", "search": "The learned potential PET-MAD began 18 scans and 40 guesses with the bonds half made, and refined the lowest, which it also tried at 24 other places. Another learned potential climbed from 32 copies of the lowest tops. DFT tried 3 of the lowest paths, and a lower one may exist. Moves between sites and conformers are taken to be faster than the step. One calculator jumped between all these structures, which is the likely cause of any warning on its trajectory's energy.", "known_errors": ["Against 15 barriers of small molecules on Ru, Rh, Ir and NiAl, derived from measurements (three are those of functionals that match molecular beams, one of them RPBE), the mean absolute error was 0.41 eV (46% of the mean size) in rev-vdW-DF2, 0.50 (55%) in r²SCAN+rVV10, 0.35 (39%) in optB88-vdW and 0.16 (18%) in RPBE. On average rev-vdW-DF2 put the 7 from the gas 0.56 eV (77%) too low, the 5 splittings on the surface 0.29 eV (31%) too low and the 3 recombinations 0.28 eV (22%) too high. In rev-vdW-DF2, 29 differences between them of over 0.2 eV (0.87 on average) were 58% off, and 86% had the right sign. So rev-vdW-DF2 missed our pass mark (0.2 eV and 25%, with differences under 50% off and 85% right in sign). RPBE met it. Trends between faces are barely tested. No measured case had a halogen, a precursor or a large ligand, or was on Mo or a silicide.", "In all 26 whole reactions that were checked against tabulated enthalpies (of metal halides, carbonyls and RuO₄), all four methods put the way from the gaseous precursor to the film too far uphill, by a mean 1.6 to 1.9 eV a molecule (47% to 57% of the mean size). Their spread doesn't show this error, and how it's shared among the steps is unknown.", "A random 162 steps were searched again on PET-MAD alone, about three times as hard and from another seed. In rev-vdW-DF2 its top was over 0.1 eV lower (about 14% of a typical barrier) in 24, and that much higher in 11. Only 10 of the lower ones were converged saddles that lead to the products, and those were at most 0.5 eV lower.", "As a test of the program alone, VASP made r²SCAN+rVV10 single points on the same structures for 1099 steps of smaller fragments without spin. Its barriers differed from our DFT code's by a mean 0.004 eV (0.6% of their mean size), and by at most 0.03."], "outcome": "The top is a saddle that was converged on DFT's forces, with a negative curvature along its mode. DFT relaxations from its two sides gave the structures before and after it. Those could stop at 0.05 eV/Å, so either may be a shelf and no true minimum.", "top_above_the_reactants_eV": {"rev-vdW-DF2": 0.11, "r²SCAN+rVV10": 0.14, "optB88-vdW": 0.12, "RPBE": 0.13, "range": "0.03 eV, 24% of their mean size (0.03 eV without RPBE)"}, "top_above_the_free_molecule_eV": {"rev-vdW-DF2": -1.69, "r²SCAN+rVV10": -1.79, "optB88-vdW": -1.68, "RPBE": -0.86, "range": "0.93 eV, 62% of their mean size (0.11 eV without RPBE)", "signs": "agree"}, "reaction_energy_eV": {"rev-vdW-DF2": 0.09, "r²SCAN+rVV10": 0.12, "optB88-vdW": 0.11, "RPBE": 0.05, "range": "0.07 eV, of values near zero (0.03 eV without RPBE)", "signs": "agree"}, "rates": {"about": "By transition-state theory, at kT/h over the highest in free energy of the top and the two sides, with no tunnelling, diffusion or count of equivalent paths. Where two fragments meet, a constant is per site, and is to be multiplied by both coverages. The adsorbate's atoms vibrate harmonically on a rigid slab, with imaginary modes and those under 50 cm⁻¹ raised to that, which understates the entropy of what is loosely bound.", "°C": [200, 300, 400], "forward": {"rev-vdW-DF2_zero_point_change_to_the_top_eV": -0.01, "rev-vdW-DF2_prefactor_over_the_top_at_300_°C_per_s": "3.6e+12", "log10_rate_constant_per_s": {"rev-vdW-DF2": [11.5, 11.7, 11.8], "r²SCAN+rVV10": [11.1, 11.4, 11.6], "optB88-vdW": [11.4, 11.6, 11.8], "RPBE": [11.3, 11.5, 11.7], "range": [0.4, 0.3, 0.2], "range_without_RPBE": [0.4, 0.3, 0.2]}}, "backward": {"rev-vdW-DF2_zero_point_change_to_the_top_eV": 0.0, "rev-vdW-DF2_prefactor_over_the_top_at_300_°C_per_s": "1.5e+12", "log10_rate_constant_per_s": {"rev-vdW-DF2": [12.0, 12.0, 12.1], "r²SCAN+rVV10": [12.0, 12.0, 12.0], "optB88-vdW": [12.1, 12.1, 12.2], "RPBE": [11.4, 11.5, 11.6], "range": [0.7, 0.6, 0.6], "range_without_RPBE": [0.1, 0.1, 0.2]}}, "from_the_gas": {"about": "Of an ideal gas that is trapped at every collision, and then either leaves or takes this step, on 15 sites a nm².", "collisions_per_site_and_s_at_10_Pa": [5700.0, 5200.0, 4800.0], "log10_chance_per_collision": {"rev-vdW-DF2": [0.0, 0.0, 0.0], "r²SCAN+rVV10": [0.0, 0.0, 0.0], "optB88-vdW": [0.0, 0.0, 0.0], "RPBE": [0.0, 0.0, 0.0], "range": [0.0, 0.0, 0.0], "range_without_RPBE": [0.0, 0.0, 0.0]}}}, "in_rev-vdW-DF2": {"apart": {"Al(CH3)Br2*": "Al to 4 Al and 1 Ti; Br to 1 Al (×2)", "Al(CH3)Br*": "Al to 4 Al and 1 Ti; Br to 1 Al", "Br*": "Br to 2 Al"}, "along_the_path": {"before": {"eV_against_the_top_on_the_structures_mesh": -0.1, "parting_Al1–Br3_Å": 2.61, "bonded": "Al to 4 Al and 1 Ti; Br to 1 Al (×2)"}, "top": {"eV_against_the_top_on_the_structures_mesh": 0.0, "parting_Al1–Br3_Å": 3.18, "bonded": "Al to 4 Al and 1 Ti; Br to 1 Al (×2)"}, "after": {"eV_against_the_top_on_the_structures_mesh": -0.05, "parting_Al1–Br3_Å": 3.68, "bonded": "Al to 4 Al and 1 Ti; Br to 1 Al; Br to 2 Al"}}, "at_the_top": {"bonds_to_the_slab_Å": {"Al1–Ti(s)": [2.69], "Al1–Al(s)": [2.88, 2.9, 2.92, 2.96], "Br2–Al(s)": [2.5], "Br3–Al(s)": [2.46]}, "own_bonds_Å": {"Al1–Br2": 2.62, "Al1–C4": 1.97, "C4–H5": 1.1, "C4–H6": 1.1, "C4–H7": 1.1}, "bader_charge_e": -1.23, "bader_charges_e": {"Al1": 1.05, "Br2": -0.81, "Br3": -0.76, "C4": -0.7, "H5": -0.0, "H6": -0.01, "H7": 0.02}, "work_function_eV": {"clean": 4.29, "with_it": 4.71}, "d_band_centre_of_the_bonded_atoms_when_clean_eV": 1.13, "largest_move_of_a_slab_atom_Å": 0.18, "wavenumbers_cm-1": "41i 32 40 55 71 102 116 135 150 156 194 226 604 637 655 1169 1382 1390 2918 2987 3019", "structure_Å": "Al1 0.00 0.00 1.46; Br2 1.90 -1.36 2.63; Br3 -2.01 -2.28 2.39; C4 -0.59 1.01 3.05; H5 0.05 1.90 3.18; H6 -1.63 1.37 2.96; H7 -0.52 0.39 3.95; Ti(s) 0.00 -0.01 -1.23; Al(s) 2.08 1.41 -0.03; Al(s) -2.13 1.40 -0.03; Al(s) 2.12 -1.43 0.14; Al(s) -2.15 -1.38 0.11"}}, "notes": ["No barrier was sought between the gas and its adsorbed state."], "run_times": ["a search for a fragment's poses with the learned potential PET-MAD (91 atoms): 764 s on 16 vCPUs (Intel Xeon).", "a search for a step's saddles with the learned potential PET-MAD (91 atoms): 707 s on 16 vCPUs (AMD EPYC).", "rev-vdW-DF2 search for a saddle and its ends in our DFT code, with the learned potential PET-MAD choosing the steps, 2 runs (91 atoms): 361 to 714 s each on 16 vCPUs (AMD EPYC, Intel Xeon).", "rev-vdW-DF2 relaxation of a slab in our DFT code (84 atoms): 24 s on 16 vCPUs (AMD EPYC).", "rev-vdW-DF2 single point on a slab in our DFT code, with a search for lower electronic states, 3 runs (84 to 91 atoms): 22 to 323 s each on 16 vCPUs (AMD EPYC).", "r²SCAN+rVV10 single point on a slab in our DFT code, with a search for lower electronic states, 2 runs (84 to 91 atoms): 85 to 157 s each on 16 vCPUs (AMD EPYC).", "optB88-vdW single point on a slab in our DFT code, with a search for lower electronic states, 2 runs (84 to 91 atoms): 35 to 48 s each on 16 vCPUs (AMD EPYC).", "RPBE single point on a slab in our DFT code, with a search for lower electronic states, 2 runs (84 to 91 atoms): 26 to 157 s each on 16 vCPUs (AMD EPYC, Intel Xeon).", "searches for saddles and their ends with a learned potential, and not DFT (91 atoms): 13 s on one shared H100.", "rev-vdW-DF2 force constants of an adsorbate by finite differences in our DFT code, 2 runs (91 atoms): 301 to 770 s each on 16 vCPUs (AMD EPYC, Intel Xeon)."]}